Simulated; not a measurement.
{"formula": "HfRh5Al4", "space_group": "P4/mmm", "property": "electric field gradients and quadrupole couplings", "method": {"name": "r²SCAN", "program": "dft", "known_error": "In our tests on 74 crystals, 83 quadrupole couplings of various elements lay typically 10% from the measured ones, and within 25% four times in five, though small ones can be far off."}, "notes": ["The gradients are for atoms at rest. Vzz is the tensor's principal value of largest size. A coupling is the size of eQVzz/h, for the isotope's tabulated quadrupole moment Q (Stone, IAEA, INDC(NDS)-0833, 2021). A site's number counts its element's sites in the structure's order.", "Spin–orbit coupling is left out, which can move the gradients at and beside Hf. In our tests it moved some heavy elements' by next to nothing, and Bi's in Bi₂Se₃ by over half."], "caution": "Some of these results are doubtful; see the notes after them.", "structure": {"cell": {"a": 2.968, "c": 15.874}, "sites": [["Hf", "1a", 0, 0, 0], ["Rh", "1d", 0.5, 0.5, 0.5], ["Rh", "2h", 0.5, 0.5, 0.1204], ["Rh", "2h", 0.5, 0.5, 0.3121], ["Al", "2g", 0, 0, 0.2137], ["Al", "2g", 0, 0, 0.4049]], "relaxed_in": "r²SCAN", "starting_structure": "a calculated one from the Alexandria database"}, "values": {"sites": {"Hf": {"Vzz_1e21_V_per_m2": -15.8, "asymmetry": 0.0, "isotope": "177Hf", "quadrupole_coupling_size_MHz": 1288, "highest_NQR_line_MHz": 276}, "Rh1": {"Vzz_1e21_V_per_m2": -0.57, "asymmetry": 0.0}, "Rh2": {"Vzz_1e21_V_per_m2": -0.8, "asymmetry": 0.0}, "Rh3": {"Vzz_1e21_V_per_m2": -1.14, "asymmetry": 0.0}, "Al1": {"Vzz_1e21_V_per_m2": -0.37, "asymmetry": 0.0, "Vzz_axis": "along c", "isotope": "27Al", "quadrupole_coupling_size_MHz": 1.31, "highest_NQR_line_MHz": 0.392}, "Al2": {"Vzz_1e21_V_per_m2": 0.04}}}, "ground_state": {"method": "r²SCAN", "program": "dft", "energy_above_hull_meV_per_atom": 27, "magnetic_order": "none"}, "notes_on_the_results": {"notes": ["By Löwdin's projections, Al1's p orbital along the axis of Vzz holds 0.79 electrons, and the two across it 0.72 each on average; Al2's p orbital along the axis of Vzz holds 0.73 electrons, and the two across it 0.72 each on average. These counts move charge from anions to cations, so they compare only between sites with like neighbours, and to about 0.03 electron. In our tests an imbalance of under 0.2 electron followed the gradient poorly.", "At Hf, Rh1, Rh2 and Rh3, a coarser mesh of k-points may change the gradient by up to a quarter, or by 0.04 × 10²¹ V/m² where it is small.", "At Al2 the asymmetry comes out as 0.00, with Vzz along c, and 27Al's coupling and highest NQR line as 0.142 and 0.042 MHz. Only Vzz is given as a value, and it shows only that the gradient is near zero, since in a metal so small a one may be mostly the k-mesh's noise."]}, "run_times": {"this_property": ["r²SCAN single point with electric field gradients (10 atoms, 2,904 k-points): 16 s on 16 vCPUs (AMD EPYC).", "r²SCAN single point with electric field gradients (10 atoms, 1,350 k-points): 46 s on 4 vCPUs (AMD EPYC).", "r²SCAN single point (10 atoms, 676 k-points): 25 s on 4 vCPUs (AMD EPYC).", "Together these used 9.0 vCPU-minutes."]}}